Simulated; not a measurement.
{"title": "HF breaking the last Si–Si back bond of (*Si)SiF₃, with NH₃ as the proton's relay, on Si(111), with one H on each top Si atom (after 2 HF)", "sort": "cleavage of the last back bond", "process": "chemical etching, by neutral molecules or atoms in a vacuum, with no ions, light or solvent", "equation": "(*Si)SiF₃ + HF(g) + NH₃(g) → *SiH + NH₃(g) + SiF₄(g)", "notation": "A star marks an atom that is bound to the rest of the solid, a dot a dangling bond, and (g) one molecule or atom in the gas.", "surface": "Si(111), with one H on each top Si atom. On the reacting Si atom, F took the place of H. The surface had already been through (*Si)₃SiF + HF(g) → (*Si)₂SiF₂ + *SiH. Then came (*Si)₂SiF₂ + HF(g) → (*Si)SiF₃ + *SiH. Each earlier step gave the lowest such product that a search found, whatever its barrier.", "molecules": ["HF, hydrogen fluoride", "NH₃, ammonia"], "series": [{"series": "A molecule breaks one of a surface atom's bonds (the etchant: HF; the surface: Si(111), with one H on each top Si atom; the site: 1; the bond: to *Si (a back bond); the atom's end groups: F₃; the atom's bonds to the solid: 1; the earlier steps: 2 × HF)", "what_changes": "the proton's relay", "here": "NH₃"}, {"series": "A molecule breaks one of a surface atom's bonds (the etchant: HF; the proton's relay: NH₃; the atom's end groups: F₃; the atom's bonds to the solid: 1; the earlier steps: 2 × HF; the kind of bond: one to the solid)", "what_changes": "the surface and its site", "here": "Si(111), with one H on each top Si atom; site 1; (*Si)SiF₃; bond to *Si (a back bond)"}, {"series": "A molecule breaks one of a surface atom's bonds (the etchant: HF; the proton's relay: NH₃; the surface: Si(111), with one H on each top Si atom; the site: 1; the atom's end groups at first: F; the kind of bond: one to the solid; the earlier steps' gas: HF)", "what_changes": "the number of earlier steps on that atom", "here": "2, (*Si)SiF₃, bond to *Si (a back bond)"}], "method": {"slab": "The slab was cut from the bulk crystal, with 3 bilayers and an H-capped back. The lowest bilayer and its H are held. For this record DFT relaxed all but the 27 held atoms of the slab's 76 (Si₅₄H₁₉F₃), in a periodic cell of 11.53 by 11.53 Å at 120° (1.15 nm²) that is 27.5 Å high.", "dft": "Plane-wave PAW DFT, with a cutoff of 570 eV (around which the plane waves fade out), a 2×2 mesh of k-points shifted from Γ by 0.5 and 0.5 of a step, Gaussian smearing of 0.01 eV and a dipole correction. Each gas is one molecule in a box, at the same cutoff. Structures were converged on r²SCAN+rVV10's own forces, to 0.03 eV/Å unless a doubt says otherwise, by our optimiser, in which a learned potential only chooses the next point. Each energy is then a single point with a search for lower electronic states, magnetic ones included. The values in HSE06-D3(BJ), rev-vdW-DF2 and RPBE are such single points on r²SCAN+rVV10's structures, and not those methods' own minima or saddles. RPBE has no dispersion term, so can put a state that dispersion binds, as it does a large adsorbed molecule, far too high. The values on a finer k-mesh are single points on the same structures.", "search": "Paths were searched with the potential PET-MAD (PET-MAD-S 1.6, learned from r²SCAN without spin), with D3(BJ) added. From 1 choice of reacting atoms it relaxed 151 poses with the bonds half made, tried to climb from 2 of them to saddles, and drove the bonds from 16 other starts, and found 4 paths, repeats included. 5 of the lowest paths were then tried in DFT. The record gives one that runs downhill from the gas if there is one, and otherwise the lowest, preferring those without side reactions. Each saddle has a negative curvature in DFT, and was followed down on both sides. A lower path, or another reaction altogether, may exist. Any barrier between the gas and the path's start wasn't searched for in DFT. Beside those counts, a second search from 21 new starts, with another learned potential, offered DFT two further paths. The path that is given came from it. The lowest product was also sought by a second search, from new starts.", "clusters": "A value “on a cluster” is the slab's in HSE06-D3(BJ), plus the named method's less HSE06-D3(BJ)'s on H13F4NSi5, which is cut from each structure around the reacting atoms, with H on its 7 cut bonds. A gas is its own cluster. Those runs are the DFT code's, all-electron and scalar-relativistic, with the functionals in x2c-TZVPPall with added diffuse functions, and with no counterpoise correction. CCSD(T) is on restricted Hartree–Fock orbitals, with a frozen core and frozen natural orbitals, in x2c-TZVPPall, and MP2 adds the step to x2c-QZVPPall with diffuse functions, without extrapolating. Whatever the cluster leaves out, such as most of a molecule's binding by dispersion, stays the hybrid's. As a test of the cut, the change from r²SCAN+rVV10 to HSE06-D3(BJ) in the barrier differs by 0.07 eV between cluster and slab, or 19% of that value.", "zero_point_terms": "They are harmonic, from the vibrations of 16 atoms at and around the reacting bonds, with all the others held.", "warnings": "The optimiser's points go through the program's interface for dynamics, which can warn of a trajectory's energy whenever the search jumps to an unrelated structure. A real change of electronic state at a given structure shows against its single point, and is then listed as a doubt."}, "known_errors": ["Where 17 saddles from the same search were set against experiments, mostly for small molecules on silicon and metals, r²SCAN+rVV10's energy from the gas was off by 0.38 eV on average (70% of their mean size), and too low in 16. Against seven measured activation energies of eliminations from silanes, halodisilanes and germanes in the gas, r²SCAN+rVV10 with zero-point terms was off by 0.18 eV on average (8%), and missed our mark on the changes between like reactions (0.28 eV off, or about 100% of their mean size). On those molecules ωB97M-V (7%) and CCSD(T) (5%) met our marks. The highest step of one atom's removal didn't predict the measured activation energies of eight whole etches of Si and SiO₂, and missed our mark. Three of those, all by halogens or their atoms, had a stage for which no path to a stable product was found, and the other five were off by 0.8 eV on average (about 80%).", "In a random 44 steps with a whole barrier, a harder search from another seed moved that by a mean 0.04 eV (3%), and lowered no highest saddle by over 0.05 eV, but in two it found only a barrier 0.3 or 0.5 eV (5 or 48%) higher. Of eight with a partial or stray path, it lowered one by 1.05 eV (75% of those barriers' mean). Of 11 with no barrier, it gave a saddle in one. ", "Energies are electronic ones, extrapolated to no smearing, with no zero-point, thermal or entropy terms and no spin–orbit coupling. They hold for this slab and coverage, and the slab's size wasn't varied for this case.", "A surface that earlier steps prepared may not be in its lowest form. ", "The earlier steps leave the group in a pit, where its neighbours' new atoms can press on it, and its leaving relieves that strain. "], "reacting_bonds": {"mechanism_searched": "The reacting Si atom gains F, and the Si atom from which it parts gains H. The proton goes by way of NH₃, which takes it and gives up one of its own.", "site_and_mechanism": "by a relay", "bonds_to_form": ["Si46–F77", "N79–H78", "Si45–H80"], "bonds_to_break": ["F77–H78", "N79–H80", "Si46–Si45"]}, "outcome": "Three saddles were found on the path. The step's largest rise is from the path's end to the products apart.", "values": [{"quantity": "barrier", "definition": "The energy of saddle 2 less that of the adsorbed complex. It's the path's largest rise from a minimum to a later saddle. The path itself starts 0.05 eV above the latter, and no barrier between those two was calculated.", "eV": {"r²SCAN+rVV10": 0.38, "CCSD(T) on a cluster": 0.47, "HSE06-D3(BJ)": 0.44, "rev-vdW-DF2": 0.46, "RPBE": 0.78, "ωB97M-V on a cluster": 0.4, "r²SCAN+rVV10 on a finer k-mesh": 0.39}, "agreement": "The slab's 3 methods with dispersion span 0.08 eV, or 21% of r²SCAN+rVV10's value.", "zero_point_term_to_add_eV": {"r²SCAN+rVV10": 0.08}}, {"quantity": "saddle's energy from the gas", "definition": "The energy of saddle 2 less that of the reactants apart. It's negative where the saddle lies below the gas's level.", "eV": {"r²SCAN+rVV10": -0.57, "CCSD(T) on a cluster": -0.33, "HSE06-D3(BJ)": -0.46, "rev-vdW-DF2": -0.45, "RPBE": 0.33, "ωB97M-V on a cluster": -0.44, "r²SCAN+rVV10 on a finer k-mesh": -0.56}, "agreement": "The slab's 3 methods with dispersion agree on the sign, and span 0.12 eV, or 21% of r²SCAN+rVV10's value. RPBE, without dispersion, has the opposite sign to r²SCAN+rVV10.", "zero_point_term_to_add_eV": {"r²SCAN+rVV10": 0.24}}, {"quantity": "reverse barrier", "definition": "The energy of saddle 2 less that of the path's end. It's the largest such rise on the way back from the path's end. Each method takes its own largest such value, among the sound states that it calculated, so in RPBE it's from intermediate 4 to saddle 2.", "eV": {"r²SCAN+rVV10": 1.59, "CCSD(T) on a cluster": 1.9, "HSE06-D3(BJ)": 1.51, "rev-vdW-DF2": 1.49, "RPBE": 2.02, "ωB97M-V on a cluster": 1.74, "r²SCAN+rVV10 on a finer k-mesh": 1.59}, "agreement": "The slab's 3 methods with dispersion span 0.10 eV, or 6% of r²SCAN+rVV10's value.", "zero_point_term_to_add_eV": {"r²SCAN+rVV10": 0.15}}, {"quantity": "largest rise", "definition": "Each method's own largest rise from one state to a later one, between the reactants and the products, among the states that it calculated. In r²SCAN+rVV10 it's from the path's end to the products apart.", "eV": {"r²SCAN+rVV10": 0.43, "CCSD(T) on a cluster": 0.47, "HSE06-D3(BJ)": 0.44, "rev-vdW-DF2": 0.46, "RPBE": 0.78, "ωB97M-V on a cluster": 0.43, "r²SCAN+rVV10 on a finer k-mesh": 0.43}, "agreement": "The slab's 3 methods with dispersion span 0.03 eV, or 7% of r²SCAN+rVV10's value.", "zero_point_term_to_add_eV": {"r²SCAN+rVV10": -0.07}}, {"quantity": "adsorption energy", "definition": "The energy of the adsorbed complex less that of the reactants apart. It's negative where the gas binds, before it reacts. Only places near the reacting sites were searched.", "eV": {"r²SCAN+rVV10": -0.95, "CCSD(T) on a cluster": -0.79, "HSE06-D3(BJ)": -0.9, "rev-vdW-DF2": -0.91, "RPBE": -0.45, "ωB97M-V on a cluster": -0.84, "r²SCAN+rVV10 on a finer k-mesh": -0.95}, "agreement": "The slab's 3 methods with dispersion agree on the sign, and span 0.05 eV, or 5% of r²SCAN+rVV10's value. RPBE, without dispersion, has the same sign as r²SCAN+rVV10.", "zero_point_term_to_add_eV": {"r²SCAN+rVV10": 0.15}}, {"quantity": "reaction energy", "definition": "The energy of the products apart less that of the reactants apart. It's negative where the step releases energy. The surface after was relaxed from this path's end, and may not be in its lowest form.", "eV": {"r²SCAN+rVV10": -1.73, "CCSD(T) on a cluster": -1.83, "HSE06-D3(BJ)": -1.55, "rev-vdW-DF2": -1.59, "RPBE": -1.99, "ωB97M-V on a cluster": -1.75, "r²SCAN+rVV10 on a finer k-mesh": -1.73}, "agreement": "The slab's 3 methods with dispersion agree on the sign, and span 0.18 eV, or 10% of r²SCAN+rVV10's value. RPBE, without dispersion, has the same sign as r²SCAN+rVV10.", "zero_point_term_to_add_eV": {"r²SCAN+rVV10": 0.02}}, {"quantity": "reaction energy before anything leaves", "definition": "The energy of the path's end less that of the reactants apart.", "eV": {"r²SCAN+rVV10": -2.16, "CCSD(T) on a cluster": -2.22, "HSE06-D3(BJ)": -1.97, "rev-vdW-DF2": -1.93, "RPBE": -1.68, "ωB97M-V on a cluster": -2.18, "r²SCAN+rVV10 on a finer k-mesh": -2.15}, "agreement": "The slab's 3 methods with dispersion agree on the sign, and span 0.23 eV, or 11% of r²SCAN+rVV10's value. RPBE, without dispersion, has the same sign as r²SCAN+rVV10.", "zero_point_term_to_add_eV": {"r²SCAN+rVV10": 0.09}}, {"quantity": "desorption energy of what leaves", "definition": "The energy of the products apart less that of the path's end. It includes the surface's relaxation afterwards, and no barrier to it was searched for.", "eV": {"r²SCAN+rVV10": 0.43, "CCSD(T) on a cluster": 0.4, "HSE06-D3(BJ)": 0.42, "rev-vdW-DF2": 0.35, "RPBE": -0.31, "ωB97M-V on a cluster": 0.43, "r²SCAN+rVV10 on a finer k-mesh": 0.43}, "agreement": "The slab's 3 methods with dispersion agree on the sign, and span 0.08 eV, or 19% of r²SCAN+rVV10's value. RPBE, without dispersion, has the opposite sign to r²SCAN+rVV10.", "zero_point_term_to_add_eV": {"r²SCAN+rVV10": -0.07}}], "rate_constants": {"about": "log₁₀ of rates in s⁻¹ over one saddle at one site, by harmonic transition-state theory. Each takes its method's energies, and r²SCAN+rVV10's quantum vibrations of the atoms that the zero-point terms cover, with those under 50 cm⁻¹ raised to that. The spread is that of the methods with dispersion. It isn't the whole error, since tunnelling, other paths, anharmonic motion and the other atoms' entropy are left out. None is given where a barrier is too low for the theory, or from a molecule that the method binds by under 3kT. They haven't been checked against measurements, and aren't rates of growth or etching.", "tables": [{"of": "From the adsorbed complex over saddle 2. The molecule can desorb instead, so this doesn't rank gases by how readily they react.", "rates": [{"celsius": 25, "log10_per_second": {"r²SCAN+rVV10": 3.0, "CCSD(T) on a cluster": 1.5, "HSE06-D3(BJ)": 1.9, "rev-vdW-DF2": 1.7, "RPBE": -3.7, "ωB97M-V on a cluster": 2.7}, "spread_in_decades": 1.5}, {"celsius": 250, "log10_per_second": {"r²SCAN+rVV10": 6.1, "CCSD(T) on a cluster": 5.2, "HSE06-D3(BJ)": 5.5, "rev-vdW-DF2": 5.3, "RPBE": 2.3, "ωB97M-V on a cluster": 5.9}, "spread_in_decades": 0.9}, {"celsius": 600, "log10_per_second": {"r²SCAN+rVV10": 7.6, "CCSD(T) on a cluster": 7.1, "HSE06-D3(BJ)": 7.3, "rev-vdW-DF2": 7.2, "RPBE": 5.4, "ωB97M-V on a cluster": 7.5}, "spread_in_decades": 0.5}]}, {"of": "Backwards from the path's end over saddle 2. The molecule can desorb instead, so this doesn't rank gases by how readily they react.", "rates": [{"celsius": 25, "log10_per_second": {"r²SCAN+rVV10": -18.7, "CCSD(T) on a cluster": -23.9, "HSE06-D3(BJ)": -17.4, "rev-vdW-DF2": -17.0, "RPBE": null, "ωB97M-V on a cluster": -21.3}, "spread_in_decades": 6.9}, {"celsius": 250, "log10_per_second": {"r²SCAN+rVV10": -6.4, "CCSD(T) on a cluster": -9.4, "HSE06-D3(BJ)": -5.7, "rev-vdW-DF2": -5.4, "RPBE": null, "ωB97M-V on a cluster": -7.9}, "spread_in_decades": 4.0}, {"celsius": 600, "log10_per_second": {"r²SCAN+rVV10": 0.0, "CCSD(T) on a cluster": -1.8, "HSE06-D3(BJ)": 0.4, "rev-vdW-DF2": 0.6, "RPBE": null, "ωB97M-V on a cluster": -0.9}, "spread_in_decades": 2.4}]}]}, "notes": ["Where two minima follow each other on the path, the saddle between them wasn't located. They can differ in conformation or in bonding.", "A separate search over sites and conformers found no product of this equation alone that lies more than 0.05 eV below this path's.", "HSE06-D3(BJ)'s values, and those on a cluster that build on them, are less sure, since the program warned of saddle 2 (dispersion reference change)."], "states": {"about": "All of these are r²SCAN+rVV10's, unless a key names another method. An atom's number is its place in the cell, and a bonded neighbour is any atom within about 1.3 times the sum of the covalent radii, which at a saddle can be a mere contact. Energies count from the surface before the step, with any arriving gas far away. An imaginary wavenumber is from DFT's curvature along a direction that the optimiser's model gave, so its size is a lower limit. Stiff vibrations are the harmonic ones above 1300 cm⁻¹, of the atoms around the reacting bonds alone. Bader's charges are left out where their basins were doubtful, and on a slab with covalent bonds between like atoms, where their signs can mislead. Löwdin's are on another scale, and are too positive by the electrons that their orbitals miss, as their mean shows. A slab's gap and edges are those of the whole thin slab at its k-points, surface states and underside included, so they aren't the material's own. Those points omit Γ, so they can overstate even the slab's gap, and serve only to compare states. Where a molecule has no bound empty level, its LUMO is a state of its box. The dipole is the whole cell's, and is positive where its positive end is on top.", "in_order": [{"state": "the surface before the step", "is": "a minimum", "lengths_Å": {"Si46–Si45": 2.35}, "stiff_vibrations_per_cm": [2158, 2176], "bonded_neighbours_Å": {"Si45": "Si54 2.34, Si48 2.35, Si46 2.35, Si30 2.44", "Si46": "F75 1.59, F72 1.59, F73 1.59, Si45 2.35"}, "loewdin_charges_e": {"Si45": -0.07, "Si46": 1.66, "mean of all atoms": 0.04}, "gap_eV": {"r²SCAN+rVV10": 1.47, "HSE06-D3(BJ)": 1.9}, "band_edges_from_the_vacuum_eV": {"r²SCAN+rVV10": {"highest_filled": -5.45, "lowest_empty": -3.98}, "HSE06-D3(BJ)": {"highest_filled": -5.71, "lowest_empty": -3.81}}, "dipole_e_Å": -0.25}, {"state": "the first arriving gas", "is": "a molecule of HF", "lengths_Å": {"F77–H78": 0.92}, "stiff_vibrations_per_cm": [4095], "bonded_neighbours_Å": {"F77": "H78 0.92", "H78": "F77 0.92"}, "loewdin_charges_e": {"F77": -0.46, "H78": 0.53, "mean of all atoms": 0.04}, "homo_lumo_gap_eV": {"r²SCAN+rVV10": 9.73, "HSE06-D3(BJ)": 10.74}}, {"state": "the second arriving gas", "is": "a molecule of NH₃", "lengths_Å": {"N79–H80": 1.01}, "stiff_vibrations_per_cm": [1670, 1671, 3475, 3592, 3594], "bonded_neighbours_Å": {"N79": "H82 1.01, H80 1.01, H81 1.01", "H80": "N79 1.01"}, "loewdin_charges_e": {"N79": -0.82, "H80": 0.33, "mean of all atoms": 0.04}, "homo_lumo_gap_eV": {"r²SCAN+rVV10": 6.23, "HSE06-D3(BJ)": 6.76}}, {"state": "the adsorbed complex", "is": "a minimum off the path, the lowest that was found with the gas whole, which may lie at another site", "energy_eV": -0.95, "lengths_Å": {"N79–H78": 1.56, "F77–H78": 0.99, "N79–H80": 1.01, "H80–F72": 2.27, "F77–H64": 2.5}, "stiff_vibrations_per_cm": [1651, 1660, 2147, 2182, 2730, 3477, 3584, 3603], "bonded_neighbours_Å": {"H64": "Si47 1.49", "F72": "Si46 1.60", "F77": "H78 0.99", "H78": "F77 0.99", "N79": "H82 1.01, H80 1.01, H81 1.01", "H80": "N79 1.01"}, "loewdin_charges_e": {"H64": -0.01, "F72": -0.48, "F77": -0.53, "H78": 0.43, "N79": -0.71, "H80": 0.35, "mean of all atoms": 0.04}, "gap_eV": {"r²SCAN+rVV10": 1.47, "HSE06-D3(BJ)": 1.9}, "dipole_e_Å": 0.1}, {"state": "the path's start", "is": "a minimum", "energy_eV": -0.9, "lengths_Å": {"Si46–F77": 3.74, "N79–H78": 1.54, "Si45–H80": 5.56, "F77–H78": 0.99, "N79–H80": 1.01, "Si46–Si45": 2.38}}, {"state": "saddle 1", "is": "a saddle", "energy_eV": -0.66, "lengths_Å": {"Si46–F77": 2.12, "N79–H78": 1.23, "Si45–H80": 5.01, "F77–H78": 1.18, "N79–H80": 1.01, "Si46–Si45": 2.43}, "angles_deg": {"H78–F77–Si46": 116, "Si45–Si46–F77": 77, "F77–H78–N79": 178, "H80–N79–H78": 111, "N79–H80–Si45": 72, "Si46–Si45–H80": 64}, "imaginary_wavenumber_per_cm": 166, "bonded_neighbours_Å": {"Si45": "Si54 2.35, Si48 2.36, Si46 2.43, Si30 2.52", "Si46": "F73 1.59, F72 1.62, F75 1.62, F77 2.12, Si45 2.43", "F77": "H78 1.18, Si46 2.12", "H78": "F77 1.18, N79 1.23", "N79": "H81 1.01, H80 1.01, H82 1.02, H78 1.23", "H80": "N79 1.01"}, "loewdin_charges_e": {"Si45": -0.03, "Si46": 1.65, "F77": -0.51, "H78": 0.39, "N79": -0.62, "H80": 0.37, "mean of all atoms": 0.04}, "gap_eV": {"r²SCAN+rVV10": 1.48, "HSE06-D3(BJ)": 1.9}, "dipole_e_Å": 0.7}, {"state": "intermediate 1", "is": "a minimum", "energy_eV": -0.7, "lengths_Å": {"Si46–F77": 1.85, "N79–H78": 1.11, "Si45–H80": 4.91, "F77–H78": 1.37, "N79–H80": 1.02, "Si46–Si45": 2.45}}, {"state": "intermediate 2", "is": "a minimum", "energy_eV": -0.92, "lengths_Å": {"Si46–F77": 1.67, "N79–H78": 1.02, "Si45–H80": 3.45, "F77–H78": 4.14, "N79–H80": 1.04, "Si46–Si45": 2.46}}, {"state": "saddle 2", "is": "a saddle", "energy_eV": -0.57, "lengths_Å": {"Si46–F77": 1.6, "N79–H78": 1.02, "Si45–H80": 3.54, "F77–H78": 5.07, "N79–H80": 1.03, "Si46–Si45": 2.84}, "angles_deg": {"H78–F77–Si46": 47, "Si45–Si46–F77": 85, "F77–H78–N79": 71, "H80–N79–H78": 109, "N79–H80–Si45": 112, "Si46–Si45–H80": 67}, "imaginary_wavenumber_per_cm": 82, "bonded_neighbours_Å": {"Si45": "Si48 2.34, Si54 2.35, Si30 2.47, Si46 2.84", "Si46": "F77 1.60, F75 1.61, F72 1.61, F73 1.61, Si45 2.84", "F77": "Si46 1.60", "H78": "N79 1.02", "N79": "H78 1.02, H81 1.03, H80 1.03, H82 1.04", "H80": "N79 1.03"}, "loewdin_charges_e": {"Si45": -0.2, "Si46": 1.91, "F77": -0.47, "H78": 0.4, "N79": -0.5, "H80": 0.37, "mean of all atoms": 0.04}, "gap_eV": {"r²SCAN+rVV10": 1.31, "HSE06-D3(BJ)": 1.74}, "dipole_e_Å": 0.49}, {"state": "intermediate 3", "is": "a minimum", "energy_eV": -0.99, "lengths_Å": {"Si46–F77": 1.55, "N79–H78": 1.01, "Si45–H80": 3.52, "F77–H78": 4.98, "N79–H80": 1.04, "Si46–Si45": 4.15}, "bonded_neighbours_Å": {"Si45": "Si48 2.34, Si54 2.34, Si30 2.38", "Si46": "F75 1.55, F77 1.55, F73 1.56, F72 1.57", "F77": "Si46 1.55", "H78": "N79 1.01", "N79": "H78 1.01, H81 1.04, H82 1.04, H80 1.04", "H80": "N79 1.04"}, "loewdin_charges_e": {"Si45": -0.27, "Si46": 2.16, "F77": -0.45, "H78": 0.39, "N79": -0.51, "H80": 0.35, "mean of all atoms": 0.04}, "gap_eV": {"r²SCAN+rVV10": 0.91, "HSE06-D3(BJ)": 1.3}, "dipole_e_Å": 0.96}, {"state": "saddle 3", "is": "a saddle", "energy_eV": -0.69, "lengths_Å": {"Si46–F77": 1.55, "N79–H78": 1.02, "Si45–H80": 2.38, "F77–H78": 4.02, "N79–H80": 1.06, "Si46–Si45": 4.75}, "angles_deg": {"H78–F77–Si46": 70, "Si45–Si46–F77": 70, "F77–H78–N79": 100, "H80–N79–H78": 109, "N79–H80–Si45": 155, "Si46–Si45–H80": 47}, "imaginary_wavenumber_per_cm": 35, "bonded_neighbours_Å": {"Si45": "Si54 2.35, Si48 2.35, Si30 2.40", "Si46": "F77 1.55, F75 1.55, F73 1.56, F72 1.58", "F77": "Si46 1.55", "H78": "N79 1.02", "N79": "H78 1.02, H82 1.02, H81 1.02, H80 1.06", "H80": "N79 1.06"}, "loewdin_charges_e": {"Si45": -0.33, "Si46": 2.16, "F77": -0.45, "H78": 0.39, "N79": -0.5, "H80": 0.34, "mean of all atoms": 0.04}, "gap_eV": {"r²SCAN+rVV10": 0.96, "HSE06-D3(BJ)": 1.36}, "dipole_e_Å": 1.07}, {"state": "intermediate 4", "is": "a minimum", "energy_eV": -2.16, "lengths_Å": {"Si46–F77": 1.56, "N79–H78": 1.01, "Si45–H80": 1.47, "F77–H78": 2.67, "N79–H80": 2.8, "Si46–Si45": 6.29}, "stiff_vibrations_per_cm": [1652, 1656, 2162, 2164, 2322, 3464, 3590, 3599], "bonded_neighbours_Å": {"Si45": "H80 1.47, Si48 2.32, Si54 2.32, Si30 2.35", "Si46": "F73 1.56, F77 1.56, F72 1.56, F75 1.56", "F77": "Si46 1.56", "H78": "N79 1.01", "N79": "H81 1.01, H82 1.01, H78 1.01", "H80": "Si45 1.47"}, "loewdin_charges_e": {"Si45": 0.15, "Si46": 2.15, "F77": -0.47, "H78": 0.31, "N79": -0.79, "H80": -0.07, "mean of all atoms": 0.04}, "gap_eV": {"r²SCAN+rVV10": 1.49, "HSE06-D3(BJ)": 1.92}, "dipole_e_Å": 0.16}, {"state": "the path's end", "is": "a minimum", "energy_eV": -2.16, "lengths_Å": {"Si46–F77": 1.56, "N79–H78": 1.01, "Si45–H80": 1.47, "F77–H78": 2.48, "N79–H80": 2.78, "Si46–Si45": 6.25}, "stiff_vibrations_per_cm": [1654, 1656, 2161, 2169, 2320, 3462, 3590, 3596], "bonded_neighbours_Å": {"Si45": "H80 1.47, Si48 2.32, Si54 2.32, Si30 2.35", "Si46": "F73 1.56, F75 1.56, F72 1.56, F77 1.56", "F77": "Si46 1.56", "H78": "N79 1.01", "N79": "H81 1.01, H78 1.01, H82 1.01", "H80": "Si45 1.47"}, "loewdin_charges_e": {"Si45": 0.15, "Si46": 2.15, "F77": -0.47, "H78": 0.31, "N79": -0.79, "H80": -0.07, "mean of all atoms": 0.04}, "gap_eV": {"r²SCAN+rVV10": 1.49, "HSE06-D3(BJ)": 1.92}, "dipole_e_Å": 0.15}, {"state": "the surface after the step", "is": "a minimum", "lengths_Å": {"Si45–H80": 1.47}, "stiff_vibrations_per_cm": [2147, 2150, 2281], "bonded_neighbours_Å": {"Si45": "H80 1.47, Si48 2.32, Si54 2.32, Si30 2.35", "H80": "Si45 1.47"}, "loewdin_charges_e": {"Si45": 0.13, "H80": -0.06, "mean of all atoms": 0.04}, "gap_eV": {"r²SCAN+rVV10": 1.49, "HSE06-D3(BJ)": 1.92}, "band_edges_from_the_vacuum_eV": {"r²SCAN+rVV10": {"highest_filled": -5.06, "lowest_empty": -3.57}, "HSE06-D3(BJ)": {"highest_filled": -5.3, "lowest_empty": -3.38}}, "dipole_e_Å": 0.0}, {"state": "the first leaving gas", "is": "a molecule of NH₃", "lengths_Å": {"N79–H78": 1.01}, "stiff_vibrations_per_cm": [1669, 1669, 3474, 3591, 3592], "bonded_neighbours_Å": {"H78": "N79 1.01", "N79": "H78 1.01, H82 1.01, H81 1.01"}, "loewdin_charges_e": {"H78": 0.33, "N79": -0.82, "mean of all atoms": 0.04}, "homo_lumo_gap_eV": {"r²SCAN+rVV10": 6.23, "HSE06-D3(BJ)": 6.76}}, {"state": "the second leaving gas", "is": "a molecule of SiF₄", "lengths_Å": {"Si46–F77": 1.56}, "bonded_neighbours_Å": {"Si46": "F75 1.56, F77 1.56, F73 1.56, F72 1.56", "F77": "Si46 1.56"}, "loewdin_charges_e": {"Si46": 2.19, "F77": -0.47, "mean of all atoms": 0.06}, "homo_lumo_gap_eV": {"r²SCAN+rVV10": 10.51, "HSE06-D3(BJ)": 11.53}}]}, "structures": {"about": "Positions in Å of the reacting groups and the atoms that hold them, with the vacuum along +z. The minima and saddles are r²SCAN+rVV10's. The slab is periodic in its plane, so two bonded atoms may be printed a cell apart.", "the path's start": "Si30 3.84 2.30 11.59; Si45 3.84 2.10 14.04; Si46 3.96 3.48 15.98; Si48 5.84 0.98 14.60; Si54 1.86 0.97 14.56; F72 3.21 2.66 17.13; F73 5.45 3.61 16.52; F75 3.34 4.93 16.19; F77 3.95 -0.16 16.87; H78 3.25 -0.01 17.56; N79 2.16 0.30 18.59; H80 1.29 -0.19 18.42; H81 2.42 0.15 19.55; H82 1.98 1.29 18.47", "saddle 1": "Si30 3.84 2.30 11.65; Si45 3.85 2.11 14.16; Si46 3.80 3.30 16.27; Si48 5.87 0.97 14.58; Si54 1.84 0.95 14.51; F72 2.48 3.13 17.20; F73 5.17 3.35 17.07; F75 3.62 4.90 16.11; F77 3.94 1.27 16.85; H78 3.12 0.88 17.59; N79 2.22 0.50 18.36; H80 1.78 -0.34 18.00; H81 2.56 0.33 19.30; H82 1.54 1.25 18.37", "saddle 2": "Si30 3.84 2.28 11.64; Si45 3.81 2.32 14.11; Si46 3.65 3.65 16.62; Si48 5.74 1.06 14.50; Si54 1.91 1.00 14.51; F72 4.03 2.28 17.37; F73 3.43 4.64 17.86; F75 2.09 3.53 16.30; F77 5.04 4.32 16.20; H78 3.86 -0.18 18.22; N79 3.86 -0.27 17.21; H80 4.68 0.22 16.82; H81 3.86 -1.25 16.90; H82 3.02 0.21 16.82", "saddle 3": "Si30 3.85 2.24 11.58; Si45 3.86 2.37 13.98; Si46 3.84 5.07 17.89; Si48 5.76 1.07 14.42; Si54 1.93 1.09 14.42; F72 3.88 3.60 18.45; F73 3.78 6.05 19.10; F75 2.55 5.22 17.03; F77 5.13 5.32 17.07; H78 4.67 1.38 17.70; N79 3.85 1.20 17.13; H80 3.86 1.85 16.30; H81 3.88 0.25 16.76; H82 2.98 1.34 17.65", "the path's end": "Si30 3.85 2.19 11.41; Si45 3.86 2.11 13.76; Si46 2.98 6.37 18.26; Si48 5.79 1.09 14.55; Si54 1.91 1.11 14.54; F72 3.61 5.57 19.44; F73 2.70 7.83 18.73; F75 1.64 5.69 17.83; F77 3.98 6.39 17.06; H78 4.40 3.97 16.68; N79 3.78 3.23 16.96; H80 3.88 3.51 14.20; H81 3.88 3.10 17.96; H82 2.83 3.54 16.79"}, "run_times": ["r²SCAN+rVV10 relaxation, with the learned potential PET-MAD choosing the steps, 14 runs (72 to 82 atoms): 26 to 69 s each on 16 vCPUs (AMD EPYC, Intel Xeon).", "r²SCAN+rVV10 single point, with a search for lower electronic states, 24 runs (72 to 82 atoms): 39 to 245 s each on 16 vCPUs (AMD EPYC, Intel Xeon).", "search for the lowest product with the learned potential PET-MAD and D3(BJ), 4 runs (74 to 82 atoms): 104 to 186 s each on 16 vCPUs (AMD EPYC, Intel Xeon).", "r²SCAN+rVV10 relaxation of a molecule in the DFT code, with the learned potential PET-MAD choosing the steps, 6 runs (2 to 5 atoms): 11 to 25 s each on 8 vCPUs (AMD EPYC).", "r²SCAN+rVV10 single point of a molecule in the DFT code, with a search for lower electronic states, 10 runs (2 to 5 atoms): 13 to 28 s each on 8 vCPUs (AMD EPYC, Intel Xeon).", "relaxations with the learned potential PET-MAD and D3(BJ) (76 atoms): 205 s on 8 vCPUs (AMD EPYC).", "search for the step's paths with the learned potential PET-MAD and D3(BJ) (82 atoms): 3,806 s on 16 vCPUs (AMD EPYC).", "starts for a second search with the learned potential PET-MAD and D3(BJ) (82 atoms): 232 s on 8 vCPUs (AMD EPYC).", "searches for saddles and their ends with a learned potential, and not DFT (82 atoms): 56 s on one shared H100.", "single points on a second search's paths with the learned potential PET-MAD and D3(BJ) (82 atoms): 160 s on 4 vCPUs (AMD EPYC).", "r²SCAN+rVV10 search for saddles and their ends in the DFT code, with the learned potential PET-MAD choosing the steps (82 atoms): 8,876 s on 16 vCPUs (Intel Xeon).", "first guesses at the step's saddles with the learned potential PET-MAD and D3(BJ) (78 atoms): 151 s on 16 vCPUs (Intel Xeon).", "relaxations with a learned potential, and not DFT (73 atoms): 13 s on one shared H100.", "checks of the proposed structures with the learned potential PET-MAD and D3(BJ) (78 atoms): 39 s on 8 vCPUs (Intel Xeon).", "rev-vdW-DF2 single point of a molecule in the DFT code, with a search for lower electronic states, 4 runs (2 to 5 atoms): 9 to 17 s each on 8 vCPUs (AMD EPYC).", "RPBE single point of a molecule in the DFT code, with a search for lower electronic states, 4 runs (2 to 5 atoms): 6 to 10 s each on 8 vCPUs (AMD EPYC).", "HSE06-D3(BJ) single point of a molecule in the DFT code, with a search for lower electronic states, 4 runs (2 to 5 atoms): 10 to 16 s each on 8 vCPUs (AMD EPYC).", "rev-vdW-DF2 single point, with a search for lower electronic states (76 atoms): 55 s on 16 vCPUs (AMD EPYC).", "RPBE single point, with a search for lower electronic states (76 atoms): 42 s on 16 vCPUs (AMD EPYC).", "HSE06-D3(BJ) single point, with a search for lower electronic states (76 atoms): 17 s on one H200.", "rev-vdW-DF2 single points on 8 structures in the DFT code, with a search for lower electronic states (82 atoms): 794 s on 16 vCPUs (Intel Xeon).", "RPBE single points on 8 structures in the DFT code, with a search for lower electronic states (82 atoms): 314 s on 16 vCPUs (AMD EPYC).", "HSE06-D3(BJ) single points on 8 structures in the DFT code, with a search for lower electronic states (82 atoms): 108 s on one H200.", "r²SCAN+rVV10 single points on 8 structures in the DFT code, with a search for lower electronic states (82 atoms): 2,586 s on 16 vCPUs (Intel Xeon).", "r²SCAN+rVV10 force constants by finite differences in the DFT code, 9 runs (73 to 82 atoms): 419 to 1,325 s each on 16 vCPUs (AMD EPYC, Intel Xeon).", "r²SCAN+rVV10 force constants by finite differences in the DFT code, 4 runs (2 to 5 atoms): 25 to 86 s each on 8 vCPUs (AMD EPYC).", "single points of a molecule or a capped cluster in HSE06-D3(BJ), ωB97M-V, r²SCAN+rVV10, in a triple-zeta basis, in the DFT code, 13 runs (2 to 23 atoms): 3 to 37 s each on 8 vCPUs (AMD EPYC).", "CCSD(T) of a molecule or a capped cluster in a triple-zeta basis, with MP2 in a quadruple-zeta one, in the DFT code (17 atoms): 80 s on 16 vCPUs (AMD EPYC).", "CCSD(T) of a molecule or a capped cluster in a triple-zeta basis, with MP2 in a quadruple-zeta one, in the DFT code, 5 runs (2 to 14 atoms): 4 to 52 s each on 8 vCPUs (AMD EPYC).", "CCSD(T) of a molecule or a capped cluster in a triple-zeta basis, with MP2 in a quadruple-zeta one, in the DFT code, 7 runs (23 atoms): 55 to 230 s each on 32 vCPUs (AMD EPYC, Intel Xeon)."]}